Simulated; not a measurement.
{"formula": "Eu3Mg5Ge5", "space_group": "Pnma", "property": "orbital make-up of the electronic states", "method": {"name": "r²SCAN, with Löwdin's projections of the states", "program": "our DFT code", "known_error": "In our tests on 61 crystals, our DFT code and VASP agreed within 0.05 eV on a centre and 1 point on a share nine times in ten, but another choice of orbitals often changes a share by 10 to 60% of itself, and typically moves a centre by 0.1 eV, or by 0.3 for an early metal's d and 0.7 for a metal's p."}, "notes": ["Our DFT code projects the states on free atoms' orbitals, made orthogonal by Löwdin's method, and our own script averages over energy, so counts and shares are approximate.", "A shell's centre is the mean energy of the middle 80% of its filled states, over all its element's atoms, and its marks are the means around their 10% and 90% points. Its count includes its share of the bonds, so a formally empty shell has one too.", "Energies are from the Fermi level, and states are counted down to −12 eV, or −17 for Eu 5d, Ge 4s and Ge 4p. A shell may have gaps between its marks, so its centre is a mean and needn't be a level. Weight in a distant band can pull a mark far out, and the centre too.", "Densities of states are of both spins, and are converged to about 5%, except beside narrow peaks and in dips. Those at the Fermi level are averaged over about 0.1 eV, so beside a steep edge they take in its tail.", "The rest of the states lies in shells that aren't named, such as most elements' outer s, or in no orbital, as between the atoms. Most metals' empty p shells aren't projected on, so their neighbours' counts and shares take in part of that weight.", "The d shell of Eu is wide enough to take in part of the neighbours' states, so its weight in the filled states and at the Fermi level can be too high.", "These states are calculated without spin–orbit coupling, which would split Eu 4f.", "The remaining notes are on the crystal's structure and ground state.", "r²SCAN puts Eu's filled 4f levels too high, which narrows the gap of a compound of divalent Eu or closes it, and its volume can be 5% too small.", "r²SCAN can choose the wrong magnetic order in a metal."], "values": {"filled_shells": {"Eu 5d": {"electrons_per_atom": 1.8, "centre_eV": -3.22, "lower_mark_eV": -8.9, "upper_mark_eV": -0.7}, "Eu 4f": {"electrons_per_atom": 6.9, "centre_eV": -0.48, "lower_mark_eV": -0.6, "upper_mark_eV": -0.4}, "Ge 4s": {"electrons_per_atom": 1.5, "centre_eV": -8.88, "lower_mark_eV": -10.5, "upper_mark_eV": -5.3}, "Ge 4p": {"electrons_per_atom": 3.6, "centre_eV": -2.72, "lower_mark_eV": -5.0, "upper_mark_eV": -1.2}}, "states_at_the_fermi_level_per_eV_per_atom": 0.17, "mean_states_per_eV_per_atom_in_ranges_from_the_fermi_level": {"−1.5 to 0 eV": 1.28, "−0.3 to 0 eV": 0.23, "0 to 0.3 eV": 0.29, "0 to 1.5 eV": 0.41}, "shares_at_the_fermi_level_percent": {"Eu 5d": 33, "Ge 4p": 25, "Eu 4f": 21, "Ge 4s": 4, "the rest": 16}, "states_at_the_fermi_level_per_eV_per_atom_of_its_element": {"Eu 5d": 0.25, "Eu 4f": 0.16, "Ge 4s": 0.018, "Ge 4p": 0.11}}, "structure": {"cell": {"a": 14.447, "b": 4.484, "c": 18.326}, "sites": [["Eu", "4c", 0.0884, 0.25, 0.1546], ["Eu", "4c", 0.2907, 0.25, 0.9901], ["Eu", "4c", 0.3643, 0.25, 0.1924], ["Mg", "4c", 0.0237, 0.25, 0.439], ["Mg", "4c", 0.0531, 0.25, 0.9566], ["Mg", "4c", 0.2647, 0.25, 0.7757], ["Mg", "4c", 0.3363, 0.25, 0.372], ["Mg", "4c", 0.4623, 0.25, 0.8114], ["Ge", "4c", 0.0788, 0.25, 0.8098], ["Ge", "4c", 0.0873, 0.25, 0.5758], ["Ge", "4c", 0.1503, 0.25, 0.3278], ["Ge", "4c", 0.2558, 0.25, 0.6219], ["Ge", "4c", 0.3685, 0.25, 0.5176]], "relaxed_in": "r²SCAN", "starting_structure": "a calculated one from the Materials Project"}, "ground_state": {"method": "r²SCAN", "program": "our DFT code", "energy_above_hull_meV_per_atom": 0, "magnetic_order": "ferromagnetic"}, "notes_on_the_results": {"notes": ["Within 1.5 eV of the Fermi level the density of states, per eV and atom and averaged over about 0.1 eV, is highest (6.44) at −0.50 eV. It stays above half of that from −0.58 to −0.38 eV. Within 1.5 eV of the Fermi level it is lowest (0.16) at −0.05 eV."]}, "run_times": {"this_property": ["Our DFT code, r²SCAN single point with density of states (52 atoms, 72 k-points, 300-point k-mesh for the density of states, spin-polarised): 40 min on 16 vCPUs (Intel Xeon)."]}}